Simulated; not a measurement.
{"formula": "CaCoC2", "space_group": "Amm2", "property": "relaxed structure and formation energy", "method": {"name": "r²SCAN", "program": "dft", "known_error": "On magnetic metals in our tests, it missed measured formation enthalpies by 0.08 eV per atom and volumes by 2% on average. Its competing phases and elements may have used any of our builds. Put on one zero, their energies agreed within 0.13 meV per atom in nine of ten, but about one magnetic run in fifty ended in another state."}, "notes": ["A learned potential took the relaxation's first steps, and DFT finished it. No distortion of lower symmetry was looked for, except any that an order of spins or orbitals brings, so the crystal may be unstable against one.", "The hull is built from a list of measured and predicted phases of these elements, in the same method. Most of those were relaxed by a learned potential and then loosely by DFT, which in a few left the potential's cell as it was.", "In our tests the cohesive energies of 22 transition metals missed by 0.4 eV per atom on average, and a compound carries its elements' errors in proportion.", "Our list of phases has no other structure of this formula, so none was compared.", "r²SCAN puts the magnetic metals Cr, Fe and Co too low in energy beside many of their compounds, so one that has been made can seem unstable, most of all where that element is among its competing phases. In our tests, the formation energies of CoSb, Co₂P, Zr₂Co, HfCo₂, FeGe, FeSi and Cr₃Si lay about 0.1 to 0.2 eV per atom above measured ones, but those of Pt's alloys with Cr or Fe (CrPt₃, FePt, FePt₃ and Fe₃Pt) lay about as far below.", "r²SCAN can give a metal moments that are too large, or that the real one lacks, and can choose the wrong order."], "caution": "Some of these results are doubtful; see the notes after them.", "values": {"formation_energy_eV_per_atom": -0.118, "energy_above_hull_meV_per_atom": 57, "cohesive_energy_eV_per_atom": 5.63, "band_gap_eV": 0.0, "states_at_fermi_level_per_eV_per_atom": 0.12, "unenhanced_sommerfeld_coefficient_mJ_per_K2_per_mol_of_atoms": 0.29, "density_g_per_cm3": 4.06, "volume_Å3_per_atom": 12.56, "magnetic_order": "antiferromagnetic", "kind_of_order_is_decided_in_this_method": true, "net_moment_μB_per_formula_unit": 0.0, "dimensions_of_bonding": 3, "is_polar": true, "nearest_neighbours_Å": {"C–C": 1.35, "Co–C": 1.91, "Ca–C": 2.67}, "neighbours": {"Ca": "8 C (4 at 2.67 and 4 at 2.74 Å)", "Co": "4 C (2 at 1.91 and 2 at 1.98 Å) [CoC₄, flat, with angles of 40, 104, 112 and 144°]", "C": "1 C at 1.35 Å, 2 Co at 1.91 and 1.98 Å and 4 Ca (2 at 2.67 and 2 at 2.74 Å)"}, "shortest_distances_of_other_pairs_Å": {"Ca–Co": 2.95, "Ca–Ca": 3.7, "Co–Co": 3.7}, "lowest_mixture_of_other_formulas": [{"formula": "Ca2C3", "space_group": "C2/m", "share_of_atoms": 0.625, "formation_energy_eV_per_atom": -0.28, "structure_is_from": "our own calculations"}, {"formula": "Co", "share_of_atoms": 0.25}, {"formula": "C", "share_of_atoms": 0.125}], "energy_above_that_mixture_meV_per_atom": 57}, "structure": {"cell": {"a": 3.802, "b": 4.512, "c": 5.86}, "sites": [["Ca", "2a", 0, 0, 0], ["Co", "2b", 0.5, 0, 0.3843], ["C", "4e", 0.5, 0.1496, 0.7015]], "relaxed_in": "r²SCAN", "before_relaxation": {"source": "a calculated one from the Open Quantum Materials Database", "space_group": "Amm2", "cell": {"a": 3.876, "b": 4.497, "c": 5.793}, "sites": [["Ca", "2a", 0, 0, 0], ["Co", "2b", 0.5, 0, 0.3795], ["C", "4e", 0.5, 0.1515, 0.7019]]}}, "notes_on_the_results": {"notes": ["The states at the Fermi level are averaged over about 0.1 eV. Its bands overlap so little that this average may be what gives it most of them, so they and the Sommerfeld coefficient are only rough.", "Through its 8 C, Ca shares faces with 2 Ca, edges with 4 Ca and 8 Co, and corners with 8 Ca. Through its 4 C, Co shares edges with 8 Ca, and corners with 4 Co (Co–C–Co 144°).", "The formation energy is relative to fcc Ca, ferromagnetic fcc Co (lower in r²SCAN than its usual form) and graphite.", "The relaxed crystal is itself among the listed phases, one from OQMD.", "In its magnetic order, a distortion shifts atoms by up to 0.02 Å, which is averaged out in the structure that is given.", "It has no gap, as the valence and conduction bands overlap, by at least 0.07 eV."]}, "run_times": {"relaxation_and_ground_state": ["The learned potential PET-OMat, first guess at the structure, which DFT may not use (4 atoms): 8 s on 4 vCPUs (Intel Xeon).", "r²SCAN single point, 2 runs (spin-polarised): 4 s (4 atoms, 180 k-points) and 75 s (8 atoms, 2,304 k-points) on 4 vCPUs.", "r²SCAN relaxation, 3 runs (6 steps): from 23 s (4 atoms, 800 k-points, spin-polarised) to 38 s (4 atoms, 800 k-points) on 4 vCPUs, summing to 91 s.", "r²SCAN relaxation (4 atoms, 4,050 k-points, spin-polarised, 4 steps): 27 s on 16 vCPUs (Intel Xeon).", "r²SCAN relaxation (4 atoms, 4,608 k-points, spin-polarised, 5 steps): 5 s on one H100 GPU.", "r²SCAN single point, 11 runs (light settings): from 7 s (4 atoms, 810 k-points) to 20 s (8 atoms, 576 k-points, spin-polarised) on 4 vCPUs (AMD EPYC), summing to 2.5 min.", "r²SCAN single point, 10 runs (spin-polarised): from 8 s (16 atoms, 240 k-points, light settings) to 83 s (16 atoms, 1,152 k-points) on 16 vCPUs (AMD EPYC), summing to 3.8 min.", "r²SCAN relaxation (16 atoms, 200 k-points, spin-polarised, 7 steps): 33 s on 16 vCPUs (AMD EPYC).", "r²SCAN single point with band energies, 3 runs (16 atoms, 1,152 k-points, spin-polarised): from 60 s (bands at 11 k-points) to 3.3 min (bands at 639 k-points) on 16 vCPUs (AMD EPYC), summing to 5.9 min.", "Together these used 3.2 vCPU-hours and 5 s of an H100."]}}